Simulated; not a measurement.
{"compound": "Li8(OtBu)8", "formula": "C32H72Li8O8", "g_per_mol": 640.4, "ligands_with_charges_guessed_from_their_bond_lengths": {"OtBu": "CC(C)(C)[O-], bound by 1 O to 3 metal atoms"}, "crystal": "The start is a measured structure (at 100 K, John F. Allan et al., 2004, doi:10.1021/ja038420m; COD 4112134). As it's used here, it's in I-4 and is made of molecules, with 1 C32H72Li8O8 in a primitive cell.", "method": "Plane-wave PAW DFT in VASP 6.6.1, at 520 eV, without spin–orbit coupling. rev-vdW-DF2 relaxed the crystal, with its cell and in its starting symmetry unless a mode at Γ proved clearly unstable, and the free molecule. r²SCAN-D4, r²SCAN+rVV10 and, in all but the dearest crystals, PBE0-D4 are single points on those structures. The compound is taken to stay this crystal and to evaporate whole: melting, other crystal forms, the loss of a ligand and decomposition weren't calculated, so a value doesn't show that it can be sublimed. Each molecule is in a cube that keeps it over 9 Å from its images, with a dipole correction. The crystal's k-mesh is 2×2×2 for its energies, in a primitive cell of 11.0×11.0×11.0 Å, and repeats over at least 10.5 Å for its relaxation. PBE0's exact exchange is cut off at 7 Å in both phases. No other size of molecule was tried in the vapour. Every method shares rev-vdW-DF2's harmonic vibrations. The crystal has no thermal expansion or disorder, which overstates the entropy of sublimation and the pressure. The gas is ideal, with one conformer and any mirror image. Above its melting point the real pressure is the liquid's, which is lower. The vibrations come from finite differences, of 0.015 Å in the gas and 0.015 Å in the crystal, in a cell of 120 atoms at one k-point, with Phonopy and no dipole–dipole correction. Imaginary modes count as real, and none as under 8 cm⁻¹. By our own approximation, each group that can turn has a weak further spring, so that its entropy tends to a free rotor's and doesn't grow without limit.", "known_errors": ["In a check against measurements, rev-vdW-DF2 met our marks for enthalpies and temperatures, but missed our mark for changes between like compounds. They're mostly halides, carbonyls, cyclopentadienyls and β-diketonates, with no amide or alkoxide. Some vibrations, single points and gases' shapes were redone after its first scores.", "On 69 measured crystals the enthalpy's mean error was 13% in rev-vdW-DF2, 13% in r²SCAN-D4, 19% in r²SCAN+rVV10 and 11% in PBE0-D4, with biases of +8%, +3%, +17% and +3%. Part of that is the measurements', as two of one compound differ by 13% on average, in the 39 that have several. In rev-vdW-DF2 the change between 92 like pairs was off by 14 kJ/mol (81% of its mean size), with the right sign in 40 of the 53 changes of 10 kJ/mol or more.", "On 29, the kelvins at which a measured pressure is reached were off by 8%, 12%, 8% and 12%, in that order of methods, and the pressures by a mean 1.0, 1.6, 1.0 and 1.7 powers of ten. For the 16 metal-organics, hypothetical packings included, log10 of the calculated pressure over the measured one averaged +1.2, +1.9, +0.1 and +2.4, and 9 M(acac)3's entropies of sublimation were 12 to 20% too high, which r²SCAN+rVV10's high enthalpies offset.", "Hypothetical packings were off by 24% in 25 enthalpies and 15% in 6 temperatures, in rev-vdW-DF2. The worst temperature, ZrBr4's, was off by -44%.", "A second DFT program, our DFT code, repeated 44 early crystals' static energies on the same structures. It differed by a mean 1.5% in r²SCAN+rVV10, but was always lower in rev-vdW-DF2: by 4 to 7% for compounds with carbon, and by up to 18% for halides.", "In small crystals, 680 eV (six tested) or finer grids (five) moved the static energies by 0.6% at most. Another 3 Å on the least vacuum and the mesh's least repeat (eleven) moved them by up to 0.3%, or 2% in SbI3. A larger cell for the vibrations moved six crystals' entropies by up to 1.6%, and their lowest optical modes by up to 7%, but in 39 whose first cell had forces of over 0.04 eV/Å it moved the entropy by up to 6%, and in 17 of those a low mode by 10 to 58%. ", "For a random 30 early molecules of over 35 atoms, a longer search of the gas's shapes, from another seed, gained at most 0.6 kJ/mol (0.3% of the static energy). "], "spin": {"net_unpaired_electrons": "0", "about": "No other spin of the crystal's own molecule was calculated. The monomer's spin was chosen separately."}, "sublimation": [{"change": "Li8(OtBu)8, crystal → Li8(OtBu)8, gas", "static_energy_kJ_per_mol": {"rev-vdW-DF2": 176.2, "r²SCAN-D4": 151.1, "r²SCAN+rVV10": 181.3, "PBE0-D4": 137.4, "range": "43.9 kJ/mol, 27% of their mean size"}, "enthalpy_at_298_K_kJ_per_mol": {"rev-vdW-DF2": 173.4, "r²SCAN-D4": 148.3, "r²SCAN+rVV10": 178.6, "PBE0-D4": 134.6, "range": "44.0 kJ/mol, 28% of their mean size"}, "entropy_at_298_K_and_1_bar_J_per_mol_K": 280, "zero_point_change_kJ_per_mol": -3.2}, {"change": "1/8 Li8(OtBu)8, crystal → LiC4H9O (the monomer), gas", "static_energy_kJ_per_mol": {"rev-vdW-DF2": 208.6, "r²SCAN-D4": 218.1, "r²SCAN+rVV10": 224.6, "PBE0-D4": 213.4, "range": "16.0 kJ/mol, 7% of their mean size"}, "enthalpy_at_298_K_kJ_per_mol": {"rev-vdW-DF2": 203.7, "r²SCAN-D4": 213.2, "r²SCAN+rVV10": 219.7, "PBE0-D4": 208.5, "range": "16.0 kJ/mol, 8% of their mean size"}, "entropy_at_298_K_and_1_bar_J_per_mol_K": 192, "zero_point_change_kJ_per_mol": -5.4}], "vapour_pressure_over_the_crystal": {"°C": [25, 200, 250, 300], "log10_Pa": {"r²SCAN-D4": [-6.3, 3.2, 4.7, 6.0], "r²SCAN+rVV10": [-11.6, -0.2, 1.7, 3.2], "PBE0-D4": [-3.9, 4.7, 6.1, 7.2]}, "K_at_which_it_is_133_Pa_(1_Torr)": {"rev-vdW-DF2": 520, "r²SCAN-D4": 444, "r²SCAN+rVV10": 536, "PBE0-D4": 402, "range": "134 K, 28% of their mean size"}, "share_of_the_molecules_there": {"Li8(OtBu)8": {"rev-vdW-DF2": 1.0, "r²SCAN-D4": 1.0, "r²SCAN+rVV10": 1.0, "PBE0-D4": 1.0}, "LiC4H9O (the monomer)": {"rev-vdW-DF2": 2.2e-08, "r²SCAN-D4": 5.4e-13, "r²SCAN+rVV10": 2.4e-09, "PBE0-D4": 5.9e-15}}}, "parts_of_the_first_static_energy_kJ_per_mol": {"parting_the_rigid_molecules_in_rev-vdW-DF2": 179.7, "their_relaxing_in_the_gas_in_rev-vdW-DF2": -3.5, "the_D4_term_of_r²SCAN-D4": 109.6, "the_D4_term_of_PBE0-D4": 167.3}, "in_rev-vdW-DF2": {"mean_bonds_Å": {"measured": {"Li–O": 1.915, "Li to Li (bridged, and perhaps no bond)": 2.457}, "relaxed_crystal": {"Li–O": 1.921, "Li to Li (bridged, and perhaps no bond)": 2.463}, "gas": {"Li–O": 1.921, "Li to Li (bridged, and perhaps no bond)": 2.465}}, "crystal": {"density_g_per_cm3": 1.036, "short_contacts_between_molecules_Å": {"H···H": 2.39, "C···H": 2.99, "C···C": 3.73}, "lowest_optical_modes_at_Γ_cm-1": "39 39 40 52 52 59 62 62 62 65 73 73", "space_group": "I-4", "hall_symbol": "I -4", "cell_Å_and_degrees": [12.798, 12.798, 12.531, 90.0, 90.0, 90.0], "fractional_sites": "O 0.1653 0.9975 0.4384; O 0.0249 0.8868 0.2938; C 0.3078 0.8808 0.4834; C 0.3372 0.0742 0.4595; C 0.2961 0.9608 0.3022; C 0.5726 0.3548 0.6091; C 0.3906 0.3229 0.6745; C 0.0370 0.7067 0.2340; C 0.2740 0.9788 0.4216; C 0.5071 0.3195 0.7056; Li 0.0723 0.8741 0.4374; Li 0.0926 0.0199 0.3085; H 0.2682 0.8109 0.4512; H 0.3928 0.8670 0.4774; H 0.2869 0.8881 0.5682; H 0.4219 0.0640 0.4462; H 0.3117 0.1446 0.4159; H 0.3255 0.0876 0.5456; H 0.3795 0.9445 0.2875; H 0.2505 0.8937 0.2726; H 0.2756 0.0307 0.2547; H 0.5563 0.3071 0.5378; H 0.5554 0.4369 0.5892; H 0.1568 0.8483 0.1270; H 0.3723 0.2691 0.6083; H 0.3415 0.3010 0.7435; H 0.3681 0.4020 0.6471; H 0.1199 0.7036 0.2577; H 0.9893 0.6779 0.3009; H 0.5258 0.1530 0.6660"}, "gas": {"Li8(OtBu)8": {"search": "The learned potential OrbMol-v2 relaxed 40 shaken starts, with any groups turned, and no other isomer tried. DFT relaxed the shape that it has in the crystal's start, and the potential's lowest. The first ended lower, by 0.7 kJ/mol.", "ligand_atoms_at_bonding_distance": "Li has 3 O (×8)", "dipole_D": 0.01, "symmetry_within_0.3_Å": {"symmetry_number": 2}, "lowest_modes_cm-1": "24 25 25 38 38 40 43 48 59 59 63 63", "structure_Å": "O -1.611 1.047 1.136; O 0.999 -1.995 -0.072; O -1.106 -0.183 -1.930; O 1.718 1.131 0.866; O -2.215 -1.805 0.923; O 0.154 -1.387 2.659; O 1.705 0.441 -2.432; O 0.356 2.751 -1.149; C -3.454 2.346 0.245; C -2.148 3.125 2.260; C -3.667 1.148 2.433; C 3.377 -2.465 -0.111; C 1.763 -3.721 -1.590; C 1.761 -4.100 0.879; C -1.720 -2.213 -3.105; C -3.332 -0.283 -2.881; C -1.322 -0.079 -4.350; C 1.798 2.333 2.970; C 3.717 0.880 2.212; C 3.228 3.031 1.039; C -3.793 -2.822 2.464; C -2.473 -4.208 0.840; C -4.293 -2.690 0.022; C -0.085 -3.184 4.276; C 1.645 -1.410 4.579; C -0.783 -0.835 4.819; C 2.369 1.374 -4.575; C 4.001 1.157 -2.680; C 3.156 -0.886 -3.863; C 1.510 4.633 -2.165; C -0.508 4.986 -0.738; C -0.745 3.886 -2.979; C -2.694 1.900 1.506; C 1.956 -3.043 -0.223; C -1.855 -0.682 -3.038; C 2.593 1.825 1.755; C -3.168 -2.848 1.057; C 0.234 -1.696 4.042; C 2.775 0.516 -3.362; C 0.159 4.028 -1.737; Li -1.963 -0.308 -0.242; Li 1.333 -0.667 1.335; Li 0.674 -0.954 -1.625; Li -0.044 1.929 0.531; Li -1.506 -0.532 2.187; Li -0.404 -2.427 1.133; Li -0.017 1.309 -2.371; Li 1.927 1.649 -0.949; H -3.933 1.478 -0.241; H -4.246 3.078 0.475; H -2.756 2.795 -0.477; H -2.954 3.807 2.576; H -1.600 2.796 3.157; H -1.458 3.703 1.624; H -4.526 1.776 2.719; H -4.052 0.247 1.930; H -3.161 0.846 3.368; H 3.551 -2.070 0.905; H 4.151 -3.225 -0.310; H 3.504 -1.636 -0.823; H 2.476 -4.548 -1.745; H 0.741 -4.126 -1.664; H 1.911 -3.001 -2.411; H 2.500 -4.913 0.801; H 1.864 -3.636 1.873; H 0.760 -4.563 0.804; H -0.676 -2.497 -3.320; H -2.000 -2.658 -2.138; H -2.354 -2.651 -3.893; H -3.947 -0.639 -3.724; H -3.418 0.814 -2.828; H -3.759 -0.709 -1.959; H -1.867 -0.463 -5.228; H -0.255 -0.323 -4.476; H -1.438 1.020 -4.352; H 1.058 3.089 2.656; H 1.251 1.499 3.438; H 2.449 2.799 3.728; H 4.425 1.380 2.893; H 4.277 0.516 1.335; H 3.306 0.008 2.746; H 3.893 3.600 1.707; H 2.443 3.712 0.673; H 3.839 2.697 0.180; H -4.506 -3.651 2.611; H -3.012 -2.908 3.236; H -4.335 -1.877 2.625; H -3.180 -5.052 0.886; H -1.982 -4.228 -0.147; H -1.712 -4.386 1.623; H -4.767 -1.701 0.133; H -3.895 -2.774 -1.000; H -5.074 -3.458 0.148; H -0.074 -3.441 5.348; H -1.082 -3.432 3.879; H 0.657 -3.819 3.767; H 2.389 -1.983 4.000; H 1.743 -1.699 5.639; H 1.885 -0.340 4.495; H -0.596 0.235 4.628; H -1.817 -1.079 4.509; H -0.729 -1.002 5.907; H 3.198 1.486 -5.293; H 2.063 2.381 -4.250; H 1.522 0.911 -5.105; H 4.878 1.195 -3.347; H 4.279 0.579 -1.783; H 3.781 2.198 -2.381; H 2.275 -1.376 -4.309; H 3.520 -1.510 -3.033; H 3.947 -0.843 -4.630; H 1.381 5.606 -2.666; H 2.030 3.959 -2.864; H 2.156 4.785 -1.287; H 0.104 5.059 0.176; H -0.617 6.000 -1.157; H -1.509 4.624 -0.461; H -1.701 3.414 -2.698; H -0.252 3.266 -3.751; H -0.969 4.859 -3.447"}, "LiC4H9O (the monomer)": {"search": "The learned potential OrbMol-v2 relaxed 24 shaken starts, with its groups turned and its ligands swung about the metal. DFT relaxed the shape that it has in the crystal's start, and the potential's lowest. They ended within 0.3 kJ/mol.", "net_unpaired_electrons": 0, "ligand_atoms_at_bonding_distance": "Li has 1 O", "dipole_D": 5.44, "symmetry_within_0.3_Å": {"symmetry_number": 3}, "lowest_modes_cm-1": "116 116 212 269 269 335 335 386 470 470 682 806", "structure_Å": "O -0.530 -0.379 -0.959; C -0.089 1.599 0.325; C 1.612 -0.239 0.111; C -0.494 -0.624 1.427; C 0.106 0.076 0.192; Li -1.263 -0.903 -2.285; H 0.400 2.004 1.227; H 0.331 2.104 -0.559; H -1.165 1.831 0.376; H 2.158 0.105 1.005; H 1.759 -1.326 0.008; H 2.046 0.252 -0.774; H -1.573 -0.409 1.487; H -0.364 -1.714 1.335; H -0.018 -0.292 2.365"}}}, "doubts": ["Some of these results are doubtful; see the notes after them."], "notes_on_the_results": {"doubts": ["The crystal's energy on its relaxation's coarser mesh and grids differs by 5% of the static energy, so the crystal's structure and any entropy are less sure."]}, "run_times": ["r²SCAN single point on a molecule, to choose its spin, in VASP (120 atoms): 256 s on 32 vCPUs (AMD EPYC).", "rev-vdW-DF2 relaxation of a crystal and its cell in VASP (120 atoms): 315 s on 16 vCPUs (AMD EPYC).", "rev-vdW-DF2 force constants of a crystal by finite differences in VASP (120 atoms): 4,831 s on 16 vCPUs (AMD EPYC).", "phonons and free energies from the force constants, in Phonopy (120 atoms): 4 s on 4 vCPUs (Intel Xeon).", "single points on a crystal, up to r²SCAN+rVV10, in VASP (120 atoms): 860 s on 16 vCPUs (Intel Xeon).", "single points on a crystal, up to PBE0, in VASP (120 atoms): 3,234 s on 32 vCPUs (AMD EPYC).", "rev-vdW-DF2 single point on a molecule in its crystal's shape, in VASP (120 atoms): 305 s on 32 vCPUs (Intel Xeon).", "a search of a molecule's shapes, with the learned potential OrbMol-v2, 2 runs (15 to 120 atoms): 15 to 941 s each on 8 vCPUs (AMD EPYC).", "rev-vdW-DF2 relaxation of a molecule in VASP, 2 runs (120 atoms): 1,818 to 2,266 s each on 32 vCPUs (AMD EPYC, Intel Xeon).", "rev-vdW-DF2 force constants of a molecule by finite differences in VASP, 13 runs (120 atoms): 1,569 to 4,359 s each on 32 vCPUs (AMD EPYC, Intel Xeon).", "single points on a molecule, up to r²SCAN+rVV10, in VASP (120 atoms): 2,023 s on 32 vCPUs (AMD EPYC).", "single points on a molecule, up to PBE0, in VASP (120 atoms): 3,668 s on 32 vCPUs (AMD EPYC).", "r²SCAN single point on a molecule, to choose its spin, in VASP (15 atoms): 36 s on 16 vCPUs (AMD EPYC).", "rev-vdW-DF2 relaxation of a molecule in VASP, 2 runs (15 atoms): 154 to 289 s each on 16 vCPUs (AMD EPYC, Intel Xeon).", "rev-vdW-DF2 force constants of a molecule by finite differences in VASP (15 atoms): 805 s on 16 vCPUs (AMD EPYC).", "single points on a molecule, up to r²SCAN+rVV10, in VASP (15 atoms): 179 s on 16 vCPUs (Intel Xeon).", "single points on a molecule, up to PBE0, in VASP (15 atoms): 161 s on 16 vCPUs (Intel Xeon)."]}